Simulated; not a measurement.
{"formula": "Na3Sb", "space_group": "Fm-3m", "property": "refractive index and optical absorption", "method": {"name": "r²SCAN+rVV10 by independent particles, moved to HSE06's gap, without excitons, local fields, phonons or spin–orbit coupling", "program": "dft", "known_error": "In our tests on 54 crystals with direct gaps over 1.2 eV, it missed the refractive index measured below the gap by 3% on average, while Abbe numbers were about a quarter too high, and absorption near the edge was often only half the measured."}, "notes": ["The onsets share the error of HSE06's gap. In our tests on 150 semiconductors to which it gave 1 to 4 eV, HSE06 missed the measured gap by 0.3 eV on average, and was up to about 1 eV too narrow in ionic ones.", "The remaining notes are on the crystal's structure and ground state.", "Without spin–orbit coupling, a narrow gap in r²SCAN+rVV10 of a compound of Sb, Te, Hg or Tl can be too wide as well as too narrow.", "With spin–orbit coupling a gap in r²SCAN+rVV10 is usually too narrow, so it needn't be nearer the real one than the gap without."], "caution": "Some of these results are doubtful; see the notes after them.", "values": {"refractive_index_at_long_wavelengths": 2.92, "electronic_permittivity": 8.53, "refractive_index_at_589_nm": 3.79, "abbe_number": null, "onset_of_direct_absorption_at_1_per_μm_eV": 1.2, "onset_above_band_gap_eV": 0.05, "onset_of_direct_absorption_at_10_per_μm_eV": 2.17, "direct_absorption_at_589_nm_per_μm": 6.4, "efficiency_of_an_ideal_solar_cell_0.5_μm_thick_by_direct_absorption_percent": 30.8}, "structure": {"cell": {"a": 7.427}, "sites": [["Na", "4a", 0, 0, 0], ["Na", "8c", 0.25, 0.25, 0.25], ["Sb", "4b", 0.5, 0.5, 0.5]], "relaxed_in": "r²SCAN+rVV10", "starting_structure": "a calculated one from the Materials Cloud three-dimensional crystals database, as copied in the data set Massive Atomic Diversity"}, "ground_state": {"method": "r²SCAN+rVV10", "program": "dft", "energy_above_hull_meV_per_atom": 15, "magnetic_order": "none"}, "notes_on_the_results": {"notes": ["Every transition is moved down by 0.02 eV, which makes the least direct gap 1.15 eV, as in HSE06. That is also its band gap.", "The transition across r²SCAN+rVV10's least direct gap, at Γ, is allowed: its Kane energy 2|p|²/m is 9.95 eV, as a mean over polarisations. That is summed over the 3 transitions within about 0.03 eV of the lowest.", "Up to 8 eV, the mean ε₂, smoothed, has peaks of 20 at 3.1 eV and 14 at 4.2 eV.", "Light of 589 nm lies above the direct gap, so the index there is the real part of a complex one, which we haven't tested and which can change fast with the wavelength. The index rises by 0.7121 from 656 to 486 nm, for an Abbe number of 3.9, which doesn't count, since the crystal absorbs at or near those wavelengths.", "Sunlight (AM1.5G) offers 42.5 mA/cm² above the band gap of 1.15 eV, of which a film 500 nm thick on a mirror, with no reflection at its front, absorbs 39.2. With only the radiative loss of a perfect absorber with that gap, a film's efficiency would be 30.8%.", "Spin–orbit coupling, which is left out, narrows the least direct gap by 0.19 eV, and may move the onsets by as much. The absorption at 589 nm could then be much stronger.", "The remaining notes are on the crystal's structure and ground state.", "The crystal lies 15 meV per atom above another structure of this formula, a measured one (COD 1010292) in space group P6_3/mmc."]}, "run_times": {"this_property": ["HSE06 single point with band energies (4 atoms, 5×5×5 k-mesh, bands at 3 k-points): 10 s on 16 vCPUs (AMD EPYC).", "r²SCAN+rVV10 single point with independent-particle optics, 2 runs (4 atoms, 6×6×6 k-mesh): 8 s (1 k-point for the optics, 7 empty bands) and 15 s (20 empty bands) on 4 vCPUs (AMD EPYC).", "Together these used 4.2 vCPU-minutes."]}}